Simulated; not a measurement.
{"formula": "CuZn2GaSe4", "space_group": "I-42m", "property": "point defect", "of": {"defect": "Si on Ga's site"}, "method": {"name": "HSE06 supercell at one k-point, with the atoms held where r²SCAN left them after a search in PBEsol, and corrected for its size", "program": "VASP 6.6.1, with our DFT code for the band gap and the permittivities, and pydefect 0.10.1 for the correction", "known_error": "Twenty donors' levels were 0.13 eV from measured ones on average, but the eight deeper than 0.1 eV were 0.3 off and the worst 1.2."}, "notes": ["Charges from +1 to −1 were calculated, in a supercell of 48 atoms whose images lie 10.5 Å apart. There, at one mean-value k-point, away from Γ, VASP relaxed nine defect structures with PBEsol, and then, with r²SCAN, the best at each charge that the defect held. A relaxation stops, often at its first step in the second functional, once it is predicted to gain under 4 meV more in the first or 8 meV in the second, and that gain is counted. One that runs out of steps may have up to 50 meV left. The size correction (after Kumagai and Oba) uses a static permittivity of 10.3 to 10.5 by axis.", "Only the nearest neighbours are listed, so longer bonds may be left out.", "A shallow level's depth isn't the hybrid's own, since the model takes its mass and permittivity from the study in r²SCAN.", "The remaining notes are on the crystal's structure and ground state.", "r²SCAN puts Cu's and Ag's filled d levels too high, so such a compound's gap is typically 0.6 to 1.1 eV too narrow, and can close."], "structure": {"cell": {"a": 5.641, "c": 11.197}, "sites": [["Cu", "2a", 0, 0, 0], ["Zn", "4d", 0, 0.5, 0.25], ["Ga", "2b", 0, 0, 0.5], ["Se", "8i", 0.2492, 0.2492, 0.1226]], "relaxed_in": "r²SCAN", "starting_structure": "a calculated one from the Materials Project"}, "values": {"host_band_gap_eV": 1.8, "stable_charges": [1, 0], "transition_levels": [{"charges": "+1/0", "above_valence_band_eV": 1.78, "below_conduction_band_eV": 0.02, "kind": "shallow donor"}]}, "ground_state": {"method": "r²SCAN", "program": "our DFT code", "energy_above_hull_meV_per_atom": 4, "magnetic_order": "none"}, "notes_on_the_results": {"notes": ["VASP then ran HSE06 on three of the defect's structures and on the perfect cell, with the atoms held. Those are the states that were stable in r²SCAN or might become so, and the hybrid hasn't tested any other charge. The valence-band top is the perfect cell's highest level, moved by r²SCAN's step from its k-point to the true top, and the gap of 1.8 eV is HSE06's by our DFT code.", "As the Fermi level rises through the gap, the defect's charge goes from +1 to 0. (+1/0) is shallow: no deeper state of its electron was found, and a hydrogen-like model with a calculated band mass of 0.12 free-electron masses binds it by roughly 0.016 eV. No negative state was found to be stable in the gap (though the crossing (+1/−1) lies only 0.24 eV inside the conduction band).", "Counting from the valence-band top, the study from r²SCAN's energies, in the same gap, has (+1/0) shallow, about 0.016 eV from the conduction-band bottom by a hydrogen-like model.", "At a charge of +1, it has 4 Se at 2.32 Å, where Ga had 4 Se at 2.43 Å."]}, "run_times": {"this_property": ["Our DFT code, r²SCAN single point (8 atoms, 75 k-points): 8 s on 4 vCPUs (Intel Xeon 6975P-C).", "Our DFT code, HSE06 single point (8 atoms, 75 k-points): 33 s on 16 vCPUs (AMD EPYC).", "Our DFT code, r²SCAN single point with band energies (8 atoms, 5×5×5 k-mesh, bands at 4 k-points): 11 s on 4 vCPUs (AMD EPYC).", "Our DFT code, r²SCAN DFPT Γ-point phonons, permittivity and Born charges with their ground state (8 atoms, 147 k-points, 8×8×8 k-mesh for the density and further k-points of its own for the field's response): 67 s on 16 vCPUs (AMD EPYC).", "pydefect, finite-size charge corrections, 14 runs: 2 to 3 s each on 4 vCPUs (AMD EPYC), summing to 30 s.", "Its runs, timed or not, include those on the perfect crystal, and the semilocal search for the defect's structures."]}}